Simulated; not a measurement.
{"formula": "Zn2ScSbO6", "space_group": "R3", "property": "phonon spectrum", "method": {"name": "harmonic phonons by finite displacements in r²SCAN", "program": "The DFT code for the forces and phonopy 4.13 for the interpolation, with our own scripts for the force constants and sums", "known_error": "In our tests of r²SCAN on insulators without moments, the highest optical frequency at Γ, without any longitudinal shift, was typically 1.3% from the measured one (91 crystals) and the entropy at 298 K 1.2% (62), with nine in ten within about 6 and 4%, but one soft polar mode was 30% too low."}, "notes": ["The force constants are from frozen waves at 4 distinct wavevectors, on a superlattice that is at least 10 Å across.", "The LO–TO splitting is from Born charges and ε∞ found by perturbation theory with r²SCAN.", "The optical frequencies at Γ are without the shift of the longitudinal modes.", "The sums over the modes are given whether or not the crystal survives to each temperature, and leave out anharmonicity and thermal expansion.", "An instability between the calculated wavevectors could be missed, as could a weak one to a uniform strain.", "The Debye temperature is that of a Debye spectrum with the same mean frequency, and can lie far from the usual one, which rests on the sound waves.", "The dispersion's lines are in the reciprocal axes of the conventional cell, and run from Γ up to the wave that doubles the primitive cell. A point with * is interpolated, which is least sure for the lowest branches, and can make a real mode imaginary. At ζ = 0 the longitudinal modes have their shift for that direction.", "Wavevectors q are in the reciprocal axes of the conventional cell.", "The values leave out spin–orbit coupling.", "The remaining notes are on the crystal's structure and ground state.", "The gap in r²SCAN is typically 20 to 30% too narrow, by our tests."], "structure": {"cell": {"a": 5.23, "c": 14.038}, "sites": [["Zn", "3a", 0, 0, 0], ["Zn", "3a", 0, 0, 0.4947], ["Sc", "3a", 0, 0, 0.2173], ["Sb", "3a", 0, 0, 0.7124], ["O", "9b", 0.0327, 0.3396, 0.7845], ["O", "9b", 0.0414, 0.6777, 0.2891]], "relaxed_in": "r²SCAN", "starting_structure": "a calculated one, made by putting other elements into a structure from the Materials Project or the Crystallography Open Database and relaxing it with the learned potential PET-OMat"}, "values": {"has_imaginary_modes": false, "highest_frequency_cm-1": 732, "optical_frequencies_at_gamma_cm-1": [102, 120, 150, 150, 200, 200, 241, 241, 260, 267, 267, 319, 319, 337, 397, 412, 412, 456, 491, 491, 512, 556, 556, 605, 639, 639, 720], "highest_longitudinal_frequency_at_gamma_cm-1": 732, "frequencies_at_zone_boundary_cm-1": {"q = (0, 1/2, 1)": [81, 102, 111, 135, 150, 153, 165, 174, 183, 221, 242, 260, 277, 293, 312, 331, 349, 391, 411, 460, 468, 479, 494, 562, 569, 603, 609, 635, 689, 714], "q = (1/2, 0, 1/2)": [90, 91, 110, 118, 129, 143, 173, 200, 220, 229, 237, 269, 285, 296, 311, 324, 354, 362, 397, 448, 468, 480, 497, 538, 566, 577, 614, 644, 716, 724], "q = (0, 0, 3/2)": [97, 97, 111, 116, 128, 128, 193, 224, 224, 247, 247, 279, 288, 288, 293, 293, 356, 404, 431, 431, 476, 476, 489, 543, 564, 564, 631, 631, 722, 727]}, "dispersion_cm-1": {"(ζ, 0, 0)": {"ζ = 0": [0, 0, 0, 102, 120, 150, 158, 200, 204, 241, 254, 260, 267, 276, 319, 326, 337, 397, 412, 456, 474, 491, 512, 543, 556, 589, 605, 639, 720, 732], "ζ = 3/4*": [87, 99, 104, 122, 135, 148, 174, 198, 210, 229, 243, 266, 286, 303, 312, 319, 346, 383, 417, 443, 473, 484, 497, 541, 563, 580, 616, 638, 714, 722], "ζ = 3/2": [81, 102, 111, 135, 150, 153, 165, 174, 183, 221, 242, 260, 277, 293, 312, 331, 349, 391, 411, 460, 468, 479, 494, 562, 569, 603, 609, 635, 689, 714]}, "(ζ, ζ, 0)": {"ζ = 0": [0, 0, 0, 102, 120, 150, 158, 200, 204, 241, 254, 260, 267, 276, 319, 326, 337, 397, 412, 456, 474, 491, 512, 543, 556, 589, 605, 639, 720, 732], "ζ = 1/3*": [87, 95, 110, 128, 133, 148, 160, 185, 205, 227, 238, 260, 284, 301, 318, 340, 348, 371, 397, 455, 468, 473, 497, 548, 565, 598, 612, 637, 704, 718], "ζ = 1/2": [81, 102, 111, 135, 150, 153, 165, 174, 183, 221, 242, 260, 277, 293, 312, 331, 349, 391, 411, 460, 468, 479, 494, 562, 569, 603, 609, 635, 689, 714]}, "(0, 0, ζ)": {"ζ = 0": [0, 0, 0, 102, 150, 150, 156, 200, 200, 241, 241, 267, 267, 319, 319, 333, 385, 408, 412, 412, 458, 491, 491, 545, 556, 556, 639, 639, 720, 731], "ζ = 3/4*": [66, 66, 102, 112, 136, 144, 154, 204, 212, 240, 258, 267, 273, 308, 310, 314, 370, 407, 416, 423, 475, 482, 489, 544, 554, 565, 631, 639, 721, 729], "ζ = 3/2": [97, 97, 111, 116, 128, 128, 193, 224, 224, 247, 247, 279, 288, 288, 293, 293, 356, 404, 431, 431, 476, 476, 489, 543, 564, 564, 631, 631, 722, 727]}}, "density_of_states": {"bin_width_cm-1": 40, "percent_of_modes": [0, 1, 10, 9, 6, 7, 7, 8, 7, 4, 3, 8, 5, 4, 6, 6, 1, 5, 2]}, "mean_frequency_cm-1": 354, "mean_frequency_by_element_cm-1": {"Zn": 169, "Sc": 281, "Sb": 243, "O": 446}, "debye_temperature_of_the_mean_frequency_K": 679, "widest_gap_cm-1": 45, "branch_groups": [{"branches": 23, "range_cm-1": [0, 512], "kinetic_energy_percent": {"O": 49, "Zn": 26, "Sc": 13, "Sb": 12}}, {"branches": 5, "range_cm-1": [533, 644], "kinetic_energy_percent": {"O": 95}}, {"branches": 2, "range_cm-1": [689, 732], "kinetic_energy_percent": {"O": 94}}], "zero_point_energy_meV_per_atom": 65.8, "vibrational_free_energy_meV_per_atom": {"50 K": 66, "100 K": 64, "200 K": 55, "298 K": 39, "600 K": -47, "1000 K": -217}, "vibrational_entropy_J_per_K_mol_atoms": {"50 K": 1.1, "100 K": 4.6, "200 K": 12.5, "298 K": 19.3, "600 K": 34.4, "1000 K": 46.5}, "isochoric_heat_capacity_J_per_K_mol_atoms": {"50 K": 2.8, "100 K": 7.8, "200 K": 15.2, "298 K": 19.2, "600 K": 23.2, "1000 K": 24.3}, "isochoric_specific_heat_at_298_K_J_per_g_K": 0.487, "mean_on_site_force_constant_N_per_m": {"Zn": 147, "Sc": 241, "Sb": 579, "O": 215}, "rms_displacement_along_one_axis_at_298_K_Å": {"Zn": 0.086, "Sc": 0.065, "Sb": 0.054, "O": 0.077}, "rms_displacement_along_one_axis_at_0_K_Å": {"Zn": 0.044, "Sc": 0.04, "Sb": 0.028, "O": 0.055}, "rms_displacement_by_axis_at_298_K_Å": {"Zn": {"c": 0.104, "perpendicular to c": 0.075}, "Sc": {"c": 0.067, "perpendicular to c": 0.064}, "Sb": {"c": 0.056, "perpendicular to c": 0.053}, "O": {"c": 0.084, "perpendicular to c": 0.074}}}, "ground_state": {"method": "r²SCAN", "program": "dft", "energy_above_hull_meV_per_atom": 8, "magnetic_order": "none"}, "notes_on_the_results": {"notes": ["The zone's boundary is listed only where a wave doubles the cell. The softest mode there has 58% of its kinetic energy on Zn, 21% on Sb and 16% on O. Zn moves furthest."]}, "run_times": {"this_property": ["r²SCAN single point, 21 runs (10 atoms, 200 k-points): 16 to 25 s each on 4 vCPUs (AMD EPYC), summing to 7.5 min.", "r²SCAN single point, 72 runs (20 atoms, 100 k-points): 9 to 20 s each on 16 vCPUs (AMD EPYC), summing to 16 min.", "r²SCAN DFPT permittivity and Born charges with their ground state (10 atoms, 98 k-points, further k-points of its own for the field's response): 30 s on 4 vCPUs (Intel Xeon Platinum 8488C).", "phonopy, phonon spectrum and thermal properties from given force constants (10 atoms): 7 s on 4 vCPUs (AMD EPYC).", "phonopy, phonon density of states from given force constants (10 atoms): 5 s on 4 vCPUs (AMD EPYC).", "phonopy, phonon dispersion from given force constants (10 atoms): 2 s on 4 vCPUs (AMD EPYC).", "Together these used 4.9 vCPU-hours."]}}